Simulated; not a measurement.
{"formula": "C7H13Cl2N3OPt", "space_group": "P-1", "property": "refractive index and optical absorption", "method": {"name": "r²SCAN+rVV10 by independent particles, moved to HSE06's gap, without excitons, local fields, phonons or spin–orbit coupling", "program": "dft", "known_error": "In our tests on three crystals of molecules or rare-gas atoms the refractive index was 6 to 9% too high, partly because their relaxed cells are denser than the measured ones."}, "notes": ["If p, d or f levels of Pt form a band edge, spin–orbit coupling mixes them, which can brighten a weak or forbidden transition, though not one that parity forbids, and can shrink the spread between polarisations.", "If this gap lies between the filled and the empty d levels of Pt, excitations within that shell can absorb light far below it.", "The onsets rest on HSE06's gap, which is too narrow in such crystals, and leave out excitons, which lower a real edge and so take back much of that error, or reverse it. In our two tests, that gap lay 0.3 and 0.4 eV above the measured edge of absorption.", "Coordinates of k are in the reciprocal axes of the conventional cell.", "The remaining notes are on the crystal's structure and ground state.", "In a crystal of molecules, the gap in r²SCAN+rVV10 was typically 35 to 45% narrower than by G₀W₀ in our tests.", "With spin–orbit coupling a gap in r²SCAN+rVV10 is usually too narrow, so it needn't be nearer the real one than the gap without."], "caution": "Some of these results are doubtful; see the notes after them.", "structure": {"cell": {"a": 6.95, "b": 8.585, "c": 9.776, "alpha": 73.16, "beta": 81.05, "gamma": 78.13}, "sites": [["N", "2i", 0.229, 0.2965, 0.2415], ["N", "2i", 0.2464, 0.0027, 0.2023], ["N", "2i", 0.2507, 0.816, 0.4673], ["H", "2i", 0.0068, 0.3321, 0.1067], ["H", "2i", 0.1066, 0.3992, 0.5998], ["H", "2i", 0.1091, 0.798, 0.5054], ["H", "2i", 0.1321, 0.3837, 0.2828], ["H", "2i", 0.1816, 0.5037, 0.6818], ["H", "2i", 0.2118, 0.1811, 0.8532], ["H", "2i", 0.2351, 0.3833, 0.0121], ["H", "2i", 0.2576, 0.617, 0.3753], ["H", "2i", 0.2792, 0.8845, 0.853], ["H", "2i", 0.3263, 0.6661, 0.0819], ["H", "2i", 0.3319, 0.7636, 0.5533], ["H", "2i", 0.367, 0.3295, 0.2259], ["H", "2i", 0.483, 0.6892, 0.3545], ["Pt", "2i", 0.2415, 0.0648, 0.3776], ["C", "2i", 0.168, 0.2946, 0.1019], ["C", "2i", 0.2186, 0.1247, 0.0806], ["C", "2i", 0.2319, 0.0843, 0.952], ["C", "2i", 0.2689, 0.9185, 0.9527], ["C", "2i", 0.2839, 0.8409, 0.207], ["C", "2i", 0.2937, 0.7954, 0.0809], ["C", "2i", 0.3233, 0.7281, 0.3525], ["O", "2i", 0.0728, 0.5006, 0.6302], ["Cl", "2i", 0.2372, 0.1406, 0.5874], ["Cl", "2i", 0.3638, 0.5835, 0.7893]], "relaxed_in": "r²SCAN+rVV10", "starting_structure": "a measured one from the Crystallography Open Database"}, "values": {"refractive_index_at_long_wavelengths": 1.8, "electronic_permittivity": 3.24, "refractive_index_at_589_nm": 1.84, "refractive_index_at_589_nm_by_polarisation": {"at 10° from a": 1.67, "at 36° from b": 1.86, "at 17° from c": 1.99}, "birefringence_at_long_wavelengths": 0.277, "birefringence_at_589_nm": 0.321, "abbe_number": 24, "onset_of_direct_absorption_at_1_per_μm_eV": 4.21, "onset_above_band_gap_eV": 0.04, "onset_of_direct_absorption_at_10_per_μm_eV": 4.26, "direct_absorption_at_589_nm_per_μm": 0, "efficiency_of_an_ideal_solar_cell_0.5_μm_thick_by_direct_absorption_percent": 0.0}, "ground_state": {"method": "r²SCAN+rVV10", "program": "dft", "energy_above_hull_meV_per_atom": 158, "magnetic_order": "none"}, "notes_on_the_results": {"notes": ["Every transition is moved up by 0.96 eV, which makes the least direct gap 4.21 eV, as in HSE06. The band gap in HSE06 is 4.18 eV, and without phonons nothing is absorbed between the two.", "The transition across r²SCAN+rVV10's least direct gap, at the zone-boundary point k = (0.5, 0.5, 0.5), is forbidden or nearly so: its Kane energy 2|p|²/m is under 0.01 eV. The first transition at that point whose mean Kane energy is 1 eV or more lies 0.30 eV higher. But absorption is strong just above that gap, so the transition across the least direct gap doesn't describe the edge.", "Some polarisation reaches 1 per μm at 4.21 eV, and at 4.50 eV all of them do, a spread of 0.29 eV. The first polarisation lies at 13° from c and the last at 32° from b, 89° apart.", "Up to 11 eV, the mean ε₂, smoothed by 0.1 eV, has peaks of 2.3 at 4.5 eV, 1.9 at 5.8 eV and 4.3 at 7.8 eV.", "Spin–orbit coupling, which is left out, narrows the least direct gap by 0.21 eV, and may move the onsets by as much."]}, "run_times": {"this_property": ["HSE06 single point with band energies (54 atoms, 12 k-points, bands at 7 k-points): 32 s on 16 vCPUs (AMD EPYC).", "r²SCAN+rVV10 single point with independent-particle optics (54 atoms, 36 k-points, 235 bands, k·p interpolation between the k-points): 39 s on 16 vCPUs (AMD EPYC).", "r²SCAN+rVV10 single point with independent-particle optics (54 atoms, 36 k-points, 1 k-point for the optics, 86 empty bands): 25 s on 16 vCPUs (AMD EPYC).", "Together these used 26 vCPU-minutes."]}}